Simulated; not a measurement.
{"formula": "C12H13F3N2O4", "space_group": "P2_1", "property": "spin–orbit splittings at the band edges", "method": {"name": "r²SCAN with spin–orbit coupling", "program": "dft", "known_error": "In our tests on 11 semiconductors with no atom heavier than tellurium, r²SCAN's split-off energies were typically 5% under the measured ones (in Carrier and Wei, arXiv:cond-mat/0403409), while its gaps are usually too narrow, and its spin splittings have had only one test against measurement (Sakano et al., arXiv:1205.3005)."}, "notes": ["The bands, and so the gap, were made self-consistent with spin–orbit coupling, with no atom moved.", "Coordinates of k are in the reciprocal axes of the conventional cell.", "The remaining notes are on the crystal's structure and ground state.", "In a crystal of molecules, the gap in r²SCAN+rVV10 was typically 35 to 45% narrower than by G₀W₀ in our tests."], "values": {"r²SCAN_gap_without_the_coupling_eV": 4.61, "r²SCAN_gap_with_the_coupling_eV": 4.61, "valence_top_at": "zone-boundary point k = (0.5, 0, 0)", "conduction_bottom_at": "zone-boundary point k = (0.5, 0, 0)", "valence_spin_splitting_meV": 0, "valence_spin_splitting_coefficient_α_eV_Å": "under 0.05", "conduction_spin_splitting_meV": 0, "conduction_spin_splitting_coefficient_α_eV_Å": "under 0.05"}, "structure": {"cell": {"a": 7.796, "b": 5.872, "c": 13.6, "beta": 93.12}, "sites": [["C", "2a", 0.0114, -0.0069, 0.3718], ["C", "2a", 0.143, 0.5933, 0.038], ["C", "2a", 0.1648, 0.7231, 0.1234], ["C", "2a", 0.1758, 0.1335, 0.3991], ["C", "2a", 0.2126, 0.6659, 0.9513], ["C", "2a", 0.2525, 0.9293, 0.1211], ["C", "2a", 0.2906, 0.1145, 0.7931], ["C", "2a", 0.3068, 0.8675, 0.9498], ["C", "2a", 0.3241, 1, 0.0349], ["C", "2a", 0.3499, 0.0604, 0.6911], ["C", "2a", 0.3926, 0.9465, 0.8598], ["C", "2a", 0.4005, 0.8109, 0.7012], ["H", "2a", 0.0732, 0.4336, 0.0388], ["H", "2a", 0.1176, 0.6618, 0.1919], ["H", "2a", 0.1534, 0.0807, 0.7954], ["H", "2a", 0.1948, 0.5642, 0.8853], ["H", "2a", 0.2495, 0.078, 0.6323], ["H", "2a", 0.2691, 1.0331, 0.1869], ["H", "2a", 0.3161, 0.2903, 0.8151], ["H", "2a", 0.3449, 0.4922, 0.4071], ["H", "2a", 0.3508, 0.7684, 0.4415], ["H", "2a", 0.3963, 0.1575, 0.0335], ["H", "2a", 0.4772, 0.1052, 0.5256], ["H", "2a", 0.5294, 0.8616, 0.3329], ["H", "2a", 0.5197, 1.0163, 0.8805], ["O", "2a", 0.1909, 0.3183, 0.357], ["O", "2a", 0.2727, 0.0395, 0.4639], ["O", "2a", 0.4214, 0.7516, 0.7958], ["O", "2a", 0.422, 0.6773, 0.6353], ["N", "2a", 0.4264, 0.6331, 0.42], ["N", "2a", 0.5052, 0.1936, 0.6735], ["F", "2a", 0.0744, 0.5677, 0.7104], ["F", "2a", 0.0491, 0.7721, 0.3572], ["F", "2a", 0.097, 0.5011, 0.5546]], "relaxed_in": "r²SCAN+rVV10", "starting_structure": "a measured one from the Crystallography Open Database"}, "ground_state": {"method": "r²SCAN+rVV10", "program": "dft", "energy_above_hull_meV_per_atom": 276, "magnetic_order": "none"}, "notes_on_the_results": {"notes": ["Without the coupling, the conduction edge at the zone-boundary point k = (0.5, 0, 0) has three levels within 123 meV. With it, the second pair of levels there lies 56 meV higher than the first, and the third 123 meV higher. The closest fit to one threefold level has a split-off energy of 2.1 meV. That doesn't count as a value, since unrelated levels can fit so small an energy by chance.", "Without the coupling, the valence edge isn't a threefold level that lies clear of the other bands, so it gets no split-off energy.", "Spins at the valence edge: the band's two branches lie within 1 meV of each other. Near the zone-boundary point k = (0.5, 0, 0) they have no splitting that is linear in k, or one with a coefficient under 0.05 eV Å.", "Spins at the conduction edge: the band's two branches lie within 1 meV of each other. Near the zone-boundary point k = (0.5, 0, 0) they have no splitting that is linear in k, or one with a coefficient under 0.05 eV Å.", "The remaining notes are on the crystal's structure and ground state.", "Its volume ends 9% smaller than in the measured structure from which it began. The calculation leaves out thermal and zero-point expansion."]}, "run_times": {"this_property": ["r²SCAN single point, 2 runs (68 atoms): 8 s (18 k-points) and 48 s (80 k-points) on 16 vCPUs.", "r²SCAN single point with band energies, 2 runs (68 atoms, 18 k-points): 24 s (bands at 5 k-points) and 50 s (bands at 46 k-points) on 16 vCPUs (Intel Xeon).", "r²SCAN+SOC single point with band energies (68 atoms, 18 k-points, with a search for the band edges over many further k-points): 5.2 min on 16 vCPUs (Intel Xeon).", "Together these used 2.0 vCPU-hours."]}}